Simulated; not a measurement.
{"formula": "CaCu5", "space_group": "P6/mmm", "property": "surface energy and work function", "of": {"face": "(1 0 -1 1)", "termination": "half a plane of Cu, with Cu at 0.49 Å and CaCu2 at 1.48 Å beneath it as cut"}, "method": {"name": "r²SCAN on a slab", "program": "dft", "known_error": "In our r²SCAN tests, work functions were 0.2 eV too low on average and up to 0.7 (37 faces of 16 crystals), and five elements' mean surface energies within 21% of measurement; compounds' are untested."}, "notes": ["The surface stress is rough: in our test on one face of a metal, it went from 0.8 to 1.9 N/m with the mesh and the thickness.", "The cut leaves half of one plane on each side, and a face that ends in a whole plane can have very different values.", "The cut breaks 33.4 Cu–Cu (2.47 to 2.92 Å) and 26.7 Ca–Cu (2.92 to 3.22 Å) bonds per nm², for the two new faces together.", "The slab is bare and stoichiometric. A learned potential (PET-OMat) chose its cut and starting positions, from which r²SCAN relaxed it. A reconstruction may have been missed, and no other thickness was tried."], "structure": {"cell": {"a": 5.06, "c": 3.989}, "sites": [["Ca", "1a", 0, 0, 0], ["Cu", "2c", "1/3", "2/3", 0], ["Cu", "3g", 0.5, 0, 0.5]], "relaxed_in": "r²SCAN", "starting_structure": "a calculated one from the Materials Project", "slab": {"atoms": 60, "thickness_A": 14.7, "surface_cell": {"a": 6.44, "b": 9.63, "gamma": 75.1}}}, "values": {"surface_energy_J_per_m2": 1.46, "work_function_eV": 4.03, "tensile_surface_stress_averaged_over_directions_N_per_m": 0.8, "outer_atoms_move_out_from_slab_middle_A": {"Cu": -0.17}}, "ground_state": {"method": "r²SCAN", "program": "dft", "energy_above_hull_meV_per_atom": 0, "magnetic_order": "none"}, "notes_on_the_results": {"notes": ["Another cut of this face gives 1.42 J/m², as the mean of its two sides."]}, "run_times": {"this_property": ["The learned potential PET-OMat, first guess at the structure, which DFT may not use (6 atoms): 9 s on 4 vCPUs (Intel Xeon).", "The learned potential PET-OMat, screening and relaxations of candidate slabs, 3 runs (at most 112 atoms): from 47 s (1 face) to 3.7 min (12 faces) on 16 vCPUs (AMD EPYC), summing to 5.5 min.", "r²SCAN relaxation in a fixed cell, 5 runs (cell with vacuum, 4 steps): from 20 s (24 atoms, 64 k-points) to 4.2 min (60 atoms, 24 k-points) on 16 vCPUs (AMD EPYC), summing to 8.8 min.", "r²SCAN single point, 6 runs: from 17 s (24 atoms, 121 k-points, cell with vacuum) to 4.8 min (60 atoms, 54 k-points, cell with vacuum) on 16 vCPUs (AMD EPYC), summing to 11 min.", "r²SCAN single point, 3 runs (6 atoms): from 14 s (2,057 k-points) to 46 s (2,310 k-points) on 4 vCPUs (AMD EPYC), summing to 91 s.", "Together these used 6.8 vCPU-hours.", "These runs were for 5 cuts of its faces together."]}}